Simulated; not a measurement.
{"formula": "Lu3TaO7", "space_group": "Cmcm", "property": "electric field gradients and quadrupole couplings", "method": {"name": "r²SCAN", "program": "dft", "known_error": "In our tests on 74 crystals, 83 quadrupole couplings of various elements lay typically 10% from the measured ones, and within 25% four times in five, though small ones can be far off."}, "notes": ["The gradients are for atoms at rest. Vzz is the tensor's principal value of largest size. A coupling is the size of eQVzz/h, for the isotope's tabulated quadrupole moment Q (Stone, IAEA, INDC(NDS)-0833, 2021). A site's number counts its element's sites in the structure's order.", "Spin–orbit coupling is left out, which can move the gradients at and beside Lu and Ta. In our tests it moved some heavy elements' by next to nothing, and Bi's in Bi₂Se₃ by over half.", "The remaining notes are on the crystal's structure and ground state.", "In a wide-gap oxide of Ti, V, Nb, Ta, Mo or W, the gap in r²SCAN is typically 0 to 15% below the measured edge of absorption, by our tests."], "caution": "Some of these results are doubtful; see the notes after them.", "structure": {"cell": {"a": 10.368, "b": 7.22, "c": 7.358}, "sites": [["Lu", "4a", 0, 0, 0], ["Lu", "8g", 0.2305, 0.2848, 0.25], ["Ta", "4b", 0, 0.5, 0], ["O", "4c", 0, 0.414, 0.25], ["O", "8g", 0.1332, 0.0208, 0.25], ["O", "16h", 0.1306, 0.3053, 0.5372]], "relaxed_in": "r²SCAN", "starting_structure": "a calculated one from the Materials Project"}, "values": {"sites": {"Lu1": {"Vzz_1e21_V_per_m2": 29.6, "asymmetry": 0.8, "isotope": "175Lu", "quadrupole_coupling_size_MHz": 2500, "highest_NQR_line_MHz": 499}, "Lu2": {"Vzz_1e21_V_per_m2": 26.9, "asymmetry": 0.81, "isotope": "175Lu", "quadrupole_coupling_size_MHz": 2273, "highest_NQR_line_MHz": 453}, "Ta": {"Vzz_1e21_V_per_m2": -19.4, "asymmetry": 0.38, "isotope": "181Ta", "quadrupole_coupling_size_MHz": 1485, "highest_NQR_line_MHz": 314}, "O1": {"Vzz_1e21_V_per_m2": 2.66, "asymmetry": 0.33, "Vzz_axis": "along a", "isotope": "17O", "quadrupole_coupling_size_MHz": 1.65, "highest_NQR_line_MHz": 0.485}, "O2": {"Vzz_1e21_V_per_m2": -1.79, "asymmetry": 0.36, "Vzz_axis": "along b", "isotope": "17O", "quadrupole_coupling_size_MHz": 1.11, "highest_NQR_line_MHz": 0.325}, "O3": {"Vzz_1e21_V_per_m2": -1.82, "asymmetry": 0.44, "Vzz_axis": "at 28° to its shortest bond (to Ta)", "isotope": "17O", "quadrupole_coupling_size_MHz": 1.13, "highest_NQR_line_MHz": 0.326}}}, "ground_state": {"method": "r²SCAN", "program": "dft", "energy_above_hull_meV_per_atom": 47, "magnetic_order": "none"}, "notes_on_the_results": {"notes": ["By Löwdin's projections, O1's p orbital along the axis of Vzz holds 1.64 electrons, and the two across it 1.67 each on average; O2's p orbital along the axis of Vzz holds 1.69 electrons, and the two across it 1.67 each on average; O3's p orbital along the axis of Vzz holds 1.67 electrons, and the two across it 1.66 each on average. These counts move charge from anions to cations, so they compare only between sites with like neighbours, and to about 0.03 electron. In our tests an imbalance of under 0.2 electron followed the gradient poorly.", "Where the asymmetry is near 1, Vzz's sign and axis say little.", "The remaining notes are on the crystal's structure and ground state.", "Another structure of this formula, one built by analogy with a form of Er₃TaO₇, in space group P-1, lies 38 meV per atom below the crystal."]}, "run_times": {"this_property": ["r²SCAN single point with electric field gradients (22 atoms, 144 k-points): 33 s on 4 vCPUs (AMD EPYC).", "r²SCAN single point (22 atoms, 144 k-points): 46 s on 4 vCPUs (AMD EPYC).", "Together these used 5.3 vCPU-minutes."]}}